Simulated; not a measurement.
{"title": "Selective deposition: a molecule's loss from a full layer of APTES [(3-aminopropyl)triethoxysilane] on amorphous HfO₂ with 6.7 OH per nm², by heat", "notation": "A star marks what is bound to the surface. Where an atom or a bond is called the face's, it may be the layer's.", "scope": "Only a few sorts of loss were searched, and “the by-product” is whatever leaves the layer. The molecule's going back as it came isn't among them. A step that takes a proton of the face's was tried only for a molecule with one nearby. No other isomer of what leaves was searched.", "series": [{"series": "Selective deposition: a molecule's loss from a layer of APTES [(3-aminopropyl)triethoxysilane] on each surface, by heat", "what_changes": "the surface"}, {"series": "Selective deposition: a molecule's loss from a layer of each inhibitor on amorphous HfO₂ with 6.7 OH per nm², by heat", "what_changes": "the inhibitor"}], "method": {"slab": "The slab was cut from a glass that the learned potential PET-MAD-S 1.6 quenched from the melt, and that r²SCAN+rVV10 relaxed to zero stress. Its lower part is held, and carries three split water molecules. That potential placed the water, and annealed the slab, and r²SCAN+rVV10 then chose among several forms. It carries a layer of SiC₇H₁₈NO₂ from APTES, held by Si–O and N–Hf bonds, in place of some of the face's H (APTES + H* → SiC₇H₁₈NO₂* + C₂H₆O), with 2 in the cell, or 1.7 per nm². Learned potentials proposed that packing, and it's full by our own criterion. For each sort of loss up to three molecules were tried, from the half that the potential finds better held (or the nearest pairs, for a disulfide), and the easiest is given. A weaker one may go sooner, and the last ones later. For this record DFT relaxed all but the 49 held atoms of the slab's 161 (Hf₂₈Si₂C₁₄H₄₈N₂O₆₇), in a periodic cell of 11.05 by 10.82 Å at 92° (1.19 nm²) that is 32.5 Å high.", "dft": "Plane-wave PAW DFT, with a cutoff of 540 eV (around which the plane waves fade out), the Γ point alone, Gaussian smearing of 0.01 eV and a dipole correction. Each gas is one molecule in a box, at the same cutoff. Structures were converged on r²SCAN+rVV10's own forces, to 0.03 eV/Å unless a doubt says otherwise, by our optimiser, in which a learned potential only chooses the next point. Each energy is then a single point with a search for lower electronic states, magnetic ones included. The values in HSE06-D3(BJ), optB88-vdW, rev-vdW-DF2 and ωB97M-V are such single points on r²SCAN+rVV10's structures, and not those methods' own minima or saddles.", "search_for_reactions": "The sorts of reaction were chosen by rule, from the molecule's groups and the face's sites. Each was searched with the potential PET-MAD (PET-MAD-S 1.6, learned from r²SCAN without spin), with D3(BJ) added, from many conformers at a few sites of each kind, by climbing from half-made bonds and by driving them. DFT followed the likeliest paths of the likeliest sorts, going by their tops and by how firmly their products are held. A product is its own path's, and a lower one may lie at another site. A saddle has a negative curvature in DFT, and was followed down on both sides. No barrier was searched for between the layer and a path's own start. A lower path, or another reaction altogether, may exist.", "warnings": "The optimiser's points go through the program's interface for dynamics, which can warn of a trajectory's energy whenever the search jumps to an unrelated structure. A real change of electronic state at a given structure shows against its single point, and is then listed as a doubt.", "states": "All of these are r²SCAN+rVV10's, unless a key names another method. An atom's number is its place in the cell, and a bonded neighbour is any atom within about 1.3 times the sum of the covalent radii, which at a saddle can be a mere contact. Energies count from the surface before the step, with any arriving gas far away. An imaginary wavenumber is from DFT's curvature along a direction that the optimiser's model gave, so its size is a lower limit. A slab's gap and edges are those of the whole thin slab at its k-points, surface states and underside included, so they aren't the material's own. Where a molecule has no bound empty level, its LUMO is a state of its box. The dipole is the whole cell's, and is positive where its positive end is on top. Lists of vibrations hold the other atoms still, and so can give a smaller imaginary one. Positions are those of the molecule and the atoms that hold it, with the vacuum along +z."}, "known_errors": ["This method's transition states missed our check against measurements: r²SCAN+rVV10 put 18 of 19, mostly of small molecules on silicon and metals, lower against the gas than experiments do, and was off by 0.38 eV on average (76% of their mean size, or 3.7 decades in a rate at 250 °C), and rev-vdW-DF2 by 0.30 eV (59%). A second check judged r²SCAN+rVV10's mean errors by pass marks that we fixed beforehand. Its measurements are mostly of small molecules, and its desorptions mostly of weakly bound ones, near 200 K. The 55 free-energy barriers to desorption from metals were 22% off, mostly too high, which passes, but is no better than guessing one value for all (rev-vdW-DF2 was 30% off, mostly too low, and misses). Without Au and Ag r²SCAN+rVV10's error is 32%, which would miss. The 31 on bare oxides and graphite were 18% off, which passes (rev-vdW-DF2 was 29% off, and misses). The 20 prefactors of desorption were 1.5 decades off, mostly too high, which only just passes, but is no better than guessing one value for all. The 16 free-energy barriers to a first reaction on metals were 26% off, mostly too low, which misses (rev-vdW-DF2 was 26% off, mostly too low, and misses). The 14 free-energy barriers to a layer's decomposition on metals were 51% off, mostly too high, which misses, and is no better than guessing one value for all (rev-vdW-DF2 was 50% off, and misses). The worst was four times too high, in a perfect layer that left its fragments no free site, and 3 more layers gave no value. The 10 chances that a precursor reacts at a collision were 4.2 decades off, too high in 8, which misses, and is no better than guessing one value for all (rev-vdW-DF2 was 4.0 decades off, too high in 8, and misses). About half of those references are our estimates from the dose that saturates a face, whereas the calculation is for its best site. The 12 chances that H₂ or CH₄ reacts at a collision with a metal were 1.6 decades off, too high in 12, which passes (rev-vdW-DF2 was 1.0 decades off, too high in 10, and passes). The 43 full layers' densities were 27% off, which misses. On metals the outcome was right for 42 of 43 molecules that react on heating, and 18 of 27 that leave whole, which misses. Another 5 of its slowest cases hadn't ended. No rate was checked for a precursor of Mo, Ru or Hf, on a native oxide, or for any precursor on a layer.", "Outside the rates, energies are electronic ones, extrapolated to no smearing, with no zero-point, thermal or entropy terms and no spin–orbit coupling. They hold for this slab and coverage, and the slab's size wasn't varied for this case.", "The layer is one small, perfect patch, and its neighbours' rearranging adds noise to every energy. A molecule beside a gap, a step or an earlier loss may go much sooner. One that has made further bonds to the face or to its neighbours, which this layer leaves out, may go much later.", "These are calculated steps on ideal slabs, and no forecast of whether or where a film grows, even where the methods agree. A rule that we built on such steps called 22 of 50 published cases of selective deposition rightly (44%), where always saying “no selectivity” gets 25."], "doubts": ["This is one patch of 1.2 nm² of one glass, whose sites differ from each other and from other patches'.", "Some of these results are doubtful; see the notes after them."], "reactions": [{"sort": "leaving with a proton of the face's", "equation": "C₇H₁₈NO₃Si* + H* → C₇H₁₉NO₃Si", "reacting_bonds": {"where_the_path's_search_began": "with the proton of an OH bonded to two Hf, for the first molecule that was tried", "bonds_to_form": ["H98–O82"], "bonds_to_break": ["O72–H98"], "bonds_free_to_break_or_stay": ["N104–Hf73", "O82–Hf64", "O82–Hf74"]}, "outcome": "One saddle was found on the path.", "doubts": ["Some of these results are doubtful; see the notes after them."], "reference": "Its energies count from another form of the surface, 0.15 eV below the prepared one in r²SCAN+rVV10.", "values": [{"quantity": "energy of the highest saddle, from the surface before it", "eV": {"r²SCAN+rVV10": 1.31, "HSE06-D3(BJ)": 1.32, "optB88-vdW": 1.26, "rev-vdW-DF2": 1.19, "ωB97M-V": 1.49}, "agreement": "The slab's 5 methods with dispersion agree on the sign, and span 0.30 eV, or 23% of r²SCAN+rVV10's value."}, {"quantity": "reaction energy with all the products on the surface, from the surface before it", "eV": {"r²SCAN+rVV10": 1.18, "HSE06-D3(BJ)": 1.18, "optB88-vdW": 1.09, "rev-vdW-DF2": 1.05, "ωB97M-V": 1.29}, "agreement": "The slab's 5 methods with dispersion agree on the sign, and span 0.24 eV, or 20% of r²SCAN+rVV10's value."}, {"quantity": "reaction energy with the by-product in the gas, from the surface before it", "eV": {"r²SCAN+rVV10": 4.07, "HSE06-D3(BJ)": 4.15, "optB88-vdW": 4.11, "rev-vdW-DF2": 3.56, "ωB97M-V": 4.36}, "agreement": "The slab's 5 methods with dispersion agree on the sign, and span 0.80 eV, or 20% of r²SCAN+rVV10's value."}, {"quantity": "desorption energy of the by-product, which includes the surface's relaxation afterwards, with no barrier searched for", "eV": {"r²SCAN+rVV10": 2.9, "HSE06-D3(BJ)": 2.97, "optB88-vdW": 3.02, "rev-vdW-DF2": 2.51, "ωB97M-V": 3.07}, "agreement": "The slab's 5 methods with dispersion agree on the sign, and span 0.56 eV, or 19% of r²SCAN+rVV10's value."}], "states": [{"state": "the path's start", "is": "a minimum", "energy_eV": 0.0, "lengths_Å": {"H98–O82": 3.07, "O72–H98": 0.97, "N104–Hf73": 2.4, "O82–Hf64": 2.29, "O82–Hf74": 2.28}}, {"state": "the saddle", "is": "a saddle", "energy_eV": 1.31, "lengths_Å": {"H98–O82": 1.12, "O72–H98": 1.37, "N104–Hf73": 2.4, "O82–Hf64": 3.7, "O82–Hf74": 2.27}, "angles_deg": {"O72–H98–O82": 146, "Hf64–O82–H98": 133, "Hf74–O82–H98": 71}, "imaginary_wavenumber_per_cm": 549, "bonded_neighbours_Å": {"Hf64": "O57 2.03, O58 2.03, O46 2.14, O68 2.15, O83 2.17, O75 2.19", "O72": "Hf55 2.04, Hf74 2.07", "Hf73": "O59 2.02, O63 2.06, O76 2.08, O77 2.11, O66 2.26, O67 2.27, N104 2.40", "Hf74": "O66 1.93, O51 2.03, O58 2.04, O72 2.07, O77 2.24, O82 2.27, H98 2.19", "O82": "H98 1.12, Si108 1.64, Hf74 2.27", "H98": "O82 1.12, Hf74 2.19", "N104": "H116 1.01, H115 1.02, C105 1.48, Hf73 2.40"}, "bader_charges_e": {"Hf64": 2.69, "O72": -1.33, "Hf73": 2.69, "Hf74": 2.7, "O82": -1.52, "H98": 0.63, "N104": -1.11}, "gap_eV": {"r²SCAN+rVV10": 4.34, "HSE06-D3(BJ)": 5.38}, "dipole_e_Å": 0.73}, {"state": "the path's end", "is": "a minimum", "energy_eV": 1.18, "lengths_Å": {"H98–O82": 1.01, "O72–H98": 2.45, "N104–Hf73": 2.4, "O82–Hf64": 3.44, "O82–Hf74": 2.4}, "bonded_neighbours_Å": {"Hf64": "O58 2.02, O57 2.03, O46 2.14, O68 2.16, O83 2.19, O75 2.21", "O72": "Hf55 1.98, Hf74 1.99", "Hf73": "O59 2.02, O63 2.06, O76 2.09, O77 2.13, O66 2.24, O67 2.27, N104 2.40", "Hf74": "O66 1.93, O72 1.99, O51 2.04, O58 2.09, O77 2.23, O82 2.40", "O82": "H98 1.01, Si108 1.66, Hf74 2.40", "H98": "O82 1.01", "N104": "H116 1.01, H115 1.02, C105 1.48, Hf73 2.40"}, "bader_charges_e": {"Hf64": 2.69, "O72": -1.31, "Hf73": 2.69, "Hf74": 2.69, "O82": -1.5, "H98": 0.64, "N104": -1.11}, "gap_eV": {"r²SCAN+rVV10": 4.36, "HSE06-D3(BJ)": 5.24}, "dipole_e_Å": 0.87}, {"state": "the surface after the step", "is": "a minimum", "bonded_neighbours_Å": {"Hf64": "O57 2.03, O58 2.03, O83 2.15, O46 2.15, O68 2.15, O75 2.20", "O72": "Hf74 1.94, Hf55 1.99", "Hf73": "O59 1.96, O63 2.05, O76 2.08, O77 2.09, O67 2.22, O66 2.26", "Hf74": "O66 1.89, O72 1.94, O51 2.03, O58 2.07, O77 2.28"}, "bader_charges_e": {"Hf64": 2.69, "O72": -1.3, "Hf73": 2.67, "Hf74": 2.63}, "gap_eV": {"r²SCAN+rVV10": 4.03, "HSE06-D3(BJ)": 5.04}, "band_edges_from_the_vacuum_eV": {"r²SCAN+rVV10": {"highest_filled": -5.99, "lowest_empty": -1.96}, "HSE06-D3(BJ)": {"highest_filled": -6.7, "lowest_empty": -1.66}}, "dipole_e_Å": 0.32}, {"state": "the leaving gas", "is": "a molecule of SiC₇H₁₉NO₃", "lengths_Å": {"H98–O82": 0.96}, "bonded_neighbours_Å": {"O82": "H98 0.96, Si108 1.64", "H98": "O82 0.96", "N104": "H116 1.01, H115 1.01, C105 1.46"}, "bader_charges_e": {"O82": -1.43, "H98": 0.6, "N104": -1.04}, "homo_lumo_gap_eV": {"r²SCAN+rVV10": 5.56, "HSE06-D3(BJ)": 6.05}}], "vibrations_at_its_top": {"method": "r²SCAN+rVV10, harmonic, with imaginary wavenumbers written as negative", "moving_atoms": "C7H19NO4Si", "zero_point_energy_less_the_reactants_eV": -0.11, "wavenumbers_per_cm": [3532, 3453, 3112, 3109, 3102, 3099, 3069, 3047, 3027, 3023, 3016, 3016, 3012, 3012, 3003, 2976, 2968, 2961, 1815, 1621, 1516, 1508, 1501, 1490, 1487, 1472, 1471, 1469, 1437, 1413, 1411, 1404, 1390, 1385, 1334, 1329, 1328, 1317, 1314, 1254, 1227, 1188, 1176, 1153, 1136, 1114, 1095, 1087, 1080, 1079, 1065, 1044, 1001, 968, 964, 960, 935, 845, 827, 815, 801, 784, 755, 674, 652, 549, 536, 477, 468, 431, 418, 385, 370, 341, 316, 305, 276, 269, 256, 230, 205, 179, 169, 158, 153, 141, 135, 122, 116, 105, 91, 75, 68, 59, 35, -526]}, "positions_Å": {"the saddle": "O46 2.79 10.19 12.57; O51 3.56 13.61 14.79; Hf55 3.89 15.67 16.95; O57 0.43 9.89 13.68; O58 4.05 10.91 14.68; O59 6.65 10.47 13.57; O63 8.58 12.53 14.15; Hf64 2.21 10.05 14.63; O66 6.31 12.83 15.07; O67 7.98 8.81 14.87; O68 3.02 8.09 14.22; O72 4.58 13.82 17.45; Hf73 7.67 11.03 15.23; Hf74 4.67 12.37 15.96; O75 1.31 11.98 15.11; O76 9.69 10.54 15.37; O77 6.09 10.77 16.61; O82 3.30 11.82 17.69; O83 1.04 8.67 15.83; H98 3.71 12.85 17.87; N104 8.35 12.39 17.08; C105 9.21 11.70 18.08; C106 -0.37 12.11 18.02; C107 0.52 10.96 18.48; Si108 2.33 11.16 18.83; O109 2.96 9.66 19.05; C110 2.35 8.60 19.78; C111 2.12 8.92 21.25; O112 2.46 12.05 20.21; C113 3.73 12.27 20.82; C114 3.57 12.31 22.32; H115 8.82 13.22 16.72; H116 7.50 12.73 17.52; H117 8.82 11.85 19.09; H118 9.15 10.62 17.88; H119 -0.10 12.35 16.98; H120 -0.20 13.02 18.61; H121 0.44 10.15 17.74; H122 0.12 10.55 19.41; H123 1.40 8.32 19.29; H124 3.03 7.75 19.73; H125 1.44 9.76 21.38; H126 3.06 9.15 21.74; H127 1.68 8.05 21.74; H128 4.43 11.47 20.53; H129 4.14 13.21 20.44; H130 3.23 11.34 22.70; H131 2.83 13.06 22.61; H132 4.52 12.55 22.80"}, "notes_on_the_results": {"doubts": ["The search met a form of the surface 0.15 eV below the one that it began from, and energies count from the lower. A state that doesn't share that form may be too high by about as much."]}}], "notes_on_the_results": {"doubts": ["The layer is crowded, in that its weakest molecule gains 0.6 eV less than a lone one in r²SCAN+rVV10. Any one molecule's loss can relieve that, so a fast loss may only thin the layer."]}, "run_times": ["r²SCAN+rVV10 relaxation, with the learned potential PET-MAD choosing the steps, 3 runs (130 to 161 atoms): 48 to 215 s each on 16 vCPUs (AMD EPYC, Intel Xeon).", "r²SCAN+rVV10 single point, with a search for lower electronic states, 7 runs (130 to 161 atoms): 135 to 614 s each on 16 vCPUs (AMD EPYC, Intel Xeon).", "search for the step's paths with the learned potential PET-MAD and D3(BJ) (161 atoms): 3,068 s on 32 vCPUs (AMD EPYC).", "r²SCAN+rVV10 search for saddles and their ends in the DFT code, with the learned potential PET-MAD choosing the steps (161 atoms): 804 s on 16 vCPUs (Intel Xeon).", "r²SCAN+rVV10 relaxation of a molecule in the DFT code, with the learned potential PET-MAD choosing the steps (31 atoms): 188 s on 16 vCPUs (Intel Xeon).", "r²SCAN+rVV10 single point of a molecule in the DFT code, with a search for lower electronic states (31 atoms): 145 s on 16 vCPUs (Intel Xeon).", "rev-vdW-DF2 single point of a molecule in the DFT code, with a search for lower electronic states (31 atoms): 86 s on 16 vCPUs (Intel Xeon).", "optB88-vdW single point of a molecule in the DFT code, with a search for lower electronic states (31 atoms): 84 s on 16 vCPUs (Intel Xeon).", "HSE06-D3(BJ) single point of a molecule in the DFT code, with a search for lower electronic states (31 atoms): 124 s on 16 vCPUs (Intel Xeon).", "ωB97M-V single point of a molecule in the DFT code, with a search for lower electronic states (31 atoms): 133 s on 16 vCPUs (Intel Xeon).", "rev-vdW-DF2 single point, with a search for lower electronic states (161 atoms): 123 s on 16 vCPUs (AMD EPYC).", "optB88-vdW single point, with a search for lower electronic states (161 atoms): 67 s on 16 vCPUs (AMD EPYC).", "HSE06-D3(BJ) single point, with a search for lower electronic states (161 atoms): 1,036 s on 16 vCPUs (Intel Xeon).", "ωB97M-V single point, with a search for lower electronic states (161 atoms): 1,684 s on 16 vCPUs (AMD EPYC).", "rev-vdW-DF2 single points on 3 structures in the DFT code, with a search for lower electronic states (161 atoms): 397 s on 16 vCPUs (AMD EPYC).", "optB88-vdW single points on 3 structures in the DFT code, with a search for lower electronic states (161 atoms): 306 s on 16 vCPUs (AMD EPYC).", "HSE06-D3(BJ) single points on 3 structures in the DFT code, with a search for lower electronic states (161 atoms): 4,358 s on 16 vCPUs (Intel Xeon).", "ωB97M-V single points on 3 structures in the DFT code, with a search for lower electronic states (161 atoms): 8,106 s on 16 vCPUs (Intel Xeon).", "r²SCAN+rVV10 force constants by finite differences in the DFT code, 14 runs (31 to 161 atoms): 146 to 4,074 s each on 16 vCPUs (AMD EPYC, Intel Xeon)."]}